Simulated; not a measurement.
{"formula": "Ta3W", "space_group": "P2/m", "property": "plasma frequency and Fermi velocity", "method": {"name": "r²SCAN", "program": "The DFT code and BoltzTraP2 26.3.1", "known_error": "In our tests on 28 metals, its plasma frequencies missed the measured ones by 13% in the median and were mostly too high, most of all in the magnets Fe and FeSn, at 1.7 and 2.6 times the measured."}, "notes": ["BoltzTraP2 interpolated the bands from 12972 irreducible k-points. The sums over the Fermi surface are at 300 K, without spin–orbit coupling. The plasma frequency is Drude's, unscreened. All electrons are taken to have one mean free path λ, which isn't calculated. Correlations that make electrons heavier are left out."], "caution": "The crystal's structure or ground state is in some doubt; see the notes after the results.", "values": {"plasma_frequency_eV": 7.18, "rms_fermi_velocity_1e5_m_per_s": 5.97, "resistivity_times_mean_free_path_1e-16_ohm_m2": 6.09, "lowest_plasma_frequency_eV": 6.64, "highest_plasma_frequency_eV": 7.98, "resistivity_times_mean_free_path_along_best_axis_1e-16_ohm_m2": 4.94, "resistivity_times_mean_free_path_along_worst_axis_1e-16_ohm_m2": 7.05}, "structure": {"cell": {"a": 2.842, "b": 4.609, "c": 5.402, "beta": 100.31}, "sites": [["Ta", "1a", 0, 0, 0], ["Ta", "2n", 0.2647, 0.5, 0.7461], ["W", "1g", 0.5, 0, 0.5]], "relaxed_in": "r²SCAN", "starting_structure": "a calculated one from the Alexandria database"}, "ground_state": {"method": "r²SCAN", "program": "dft", "energy_above_hull_meV_per_atom": 28, "magnetic_order": "none"}, "notes_on_the_results": {"notes": ["The plasma frequency is 7.98 eV at 9° from c, 6.87 along b and 6.64 at 9° from the normal to the bc plane, with a root mean square of 7.18.", "The resistivity times λ is 4.94 × 10⁻¹⁶ Ω m² at 12° from c, 6.74 along b and 7.05 at 12° from the normal to the bc plane, with a harmonic mean of 6.09.", "The remaining notes are on the crystal's structure and ground state.", "The crystal lies 28 meV per atom above another structure of this formula, one from Alexandria in space group Immm."]}, "run_times": {"this_property": ["r²SCAN single point with band energies, 5 runs (4 atoms, 660 k-points): from 12 s to 15 s (both of those: bands at 320 k-points) on 4 vCPUs (AMD EPYC), summing to 69 s.", "r²SCAN single point with band energies, 10 runs (4 atoms, 660 k-points): from 8 s (bands at 794 k-points) to 15 s (bands at 2,594 k-points) on 16 vCPUs (AMD EPYC), summing to 2.1 min.", "BoltzTraP2, band interpolation and Boltzmann transport, 3 runs (4 atoms, 5 bands): from 10 s (294 irreducible k-points) to 25 s (2,124 irreducible k-points) on 4 vCPUs (AMD EPYC), summing to 47 s.", "BoltzTraP2, band interpolation and Boltzmann transport, 2 runs (4 atoms, 5 bands): 90 s (5,880 irreducible k-points) and 9.8 min (12,972 irreducible k-points) on 32 vCPUs (Intel Xeon).", "Together these used 6.7 vCPU-hours."]}}